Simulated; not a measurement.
{"formula": "CdSnAs2", "space_group": "I-42d", "property": "vacancy", "of": {"defect": "Cd vacancy", "charge": 0}, "method": {"name": "r²SCAN+rVV10 supercell, relaxed in a fixed cell", "program": "dft", "known_error": "In 25 pure metals the vacancy's energy was 0.3 eV from the measured one on average and up to 1.1 eV off; no alloy or metallic compound was checked, and of magnetic compounds only two oxides, whose O vacancies were 0.3 and 0.9 eV too high."}, "notes": ["The values leave out spin–orbit coupling."], "caution": "The crystal's structure or ground state is in some doubt; see the notes after the results.", "values": {"formation_energy_with_its_atom_put_in_its_element_eV": null, "element_as": null, "change_of_net_moment_muB": null}, "structure": {"cell": {"a": 6.116, "c": 11.964}, "sites": [["Cd", "4a", 0, 0, 0], ["Sn", "4b", 0, 0, 0.5], ["As", "8d", 0.2541, 0.25, 0.125]], "relaxed_in": "r²SCAN+rVV10", "starting_structure": "a calculated one from the Materials Project"}, "ground_state": {"method": "r²SCAN+rVV10", "program": "dft", "energy_above_hull_meV_per_atom": 0, "magnetic_order": "none"}, "notes_on_the_results": {"notes": ["Its energy isn't settled. It seems to shift the Fermi level of so small a supercell, which can make its energy far too high. In a supercell of 48 atoms that repeats every 11.4 Å, the calculation gave 2.39 eV for the vacancy, against hcp Cd (space group P6_3/mmc). A lone vacancy's energy in this crystal may be very different, so nothing here counts as a value. A learned potential (PET-OMat) gave DFT its first guess.", "The remaining notes are on the crystal's structure and ground state.", "The ground state's bands, in r²SCAN+rVV10, touch or overlap only slightly, and that functional can close a real gap."]}, "run_times": {"this_property": ["The learned potential PET-OMat, relaxations of a supercell with a vacancy (47 atoms, 1 defect position): 45 s on 16 vCPUs (AMD EPYC).", "r²SCAN+rVV10 relaxation in a fixed cell, 3 runs (12 k-points): from 56 s (48 atoms, 4 steps) to 87 s (47 atoms, 4 steps) on 16 vCPUs (AMD EPYC), summing to 3.5 min.", "r²SCAN+rVV10 single point, 3 runs: from 41 s (8 atoms, 720 k-points) to 4.5 min (47 atoms, 120 k-points) on 16 vCPUs (AMD EPYC), summing to 6.0 min.", "r²SCAN+rVV10 single point (8 atoms, 72 k-points): 24 s on 4 vCPUs (AMD EPYC).", "Together these used 2.8 vCPU-hours.", "Its runs, timed or not, include those on the perfect crystal, but not any shared ones behind its element's energy."]}}